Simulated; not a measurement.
{"formula": "TlSbH2F8", "space_group": "C2/m", "property": "spin–orbit splittings at the band edges", "method": {"name": "r²SCAN with spin–orbit coupling", "program": "dft", "known_error": "In our tests on 11 semiconductors with no atom heavier than tellurium, r²SCAN's split-off energies were typically 5% under the measured ones (in Carrier and Wei, arXiv:cond-mat/0403409), while its gaps are usually too narrow, and its spin splittings have had only one test against measurement (Sakano et al., arXiv:1205.3005)."}, "notes": ["The bands, and so the gap, were made self-consistent with spin–orbit coupling, with no atom moved.", "The crystal has an inversion, which with time reversal keeps every level twofold, so no band's spins are split.", "Coordinates of k are in the reciprocal axes of the conventional cell.", "The remaining notes are on the crystal's structure and ground state.", "Without spin–orbit coupling, the gap in r²SCAN+rVV10 of a halide of Tl or Pb is typically about 10% too narrow."], "caution": "The crystal's structure or ground state is in some doubt; see the notes after the results.", "structure": {"cell": {"a": 8.322, "b": 5.456, "c": 7.797, "beta": 101.18}, "sites": [["Tl", "2a", 0, 0, 0], ["Sb", "2c", 0, 0, 0.5], ["H", "4i", 0.3268, 0, 0.7628], ["F", "4i", 0.2323, 0, 0.5392], ["F", "4i", 0.3272, 0, 0.8842], ["F", "8j", 0.0102, 0.2399, 0.6773]], "relaxed_in": "r²SCAN+rVV10", "starting_structure": "a calculated one from the Alexandria database"}, "values": {"r²SCAN_gap_without_the_coupling_eV": 4.78, "r²SCAN_gap_with_the_coupling_eV": 4.75, "valence_top_at": "near k = (0.04, 0.62, −0.5)", "conduction_bottom_at": "zone-boundary point k = (0, 0, 0.5)", "valence_spin_splitting_meV": 0, "valence_spin_splitting_coefficient_α_eV_Å": 0, "conduction_spin_splitting_meV": 0, "conduction_spin_splitting_coefficient_α_eV_Å": 0}, "ground_state": {"method": "r²SCAN+rVV10", "program": "dft", "energy_above_hull_meV_per_atom": 43, "magnetic_order": "none"}, "notes_on_the_results": {"notes": ["Without the coupling, neither edge is a threefold level that lies clear of the other bands, so no split-off energy is given.", "The remaining notes are on the crystal's structure and ground state.", "The crystal's relaxation began in space group P-1 with 12 atoms in the primitive cell, and ended within 0.03 Å of the higher symmetry of space group C2/m.", "The crystal's strongest bonds, judged by their lengths, formed layers before its relaxation, and now form a three-dimensional network."]}, "run_times": {"this_property": ["r²SCAN single point (12 atoms, 60 k-points): 17 s on 4 vCPUs (Intel Xeon).", "r²SCAN single point (12 atoms, 256 k-points): 9 s on 16 vCPUs (Intel Xeon).", "r²SCAN single point with band energies (12 atoms, 60 k-points, bands at 211 k-points): 11 s on 16 vCPUs (Intel Xeon).", "r²SCAN single point with band energies, 2 runs (12 atoms, 60 k-points): 18 s (bands at 15 k-points) and 23 s (bands at 54 k-points) on 4 vCPUs (Intel Xeon).", "r²SCAN+SOC single point with band energies (12 atoms, 60 k-points, with a search for the band edges over many further k-points): 10 s on 16 vCPUs (Intel Xeon).", "Together these used 12 vCPU-minutes."]}}